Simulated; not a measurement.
{"formula": "Ba3In2Al3", "space_group": "P6_3/mmc", "property": "surface energy and work function", "of": {"face": "(1 0 -1 1)", "terminations": ["Ba (out of BaAl), with Al (out of BaAl) at 0.45 Å and Ba at 1.22 Å beneath it as cut", "Ba (out of BaAl), with Ba at 0.19 Å, Al (out of BaAl) at 0.45 Å and Ba at 1.22 Å beneath it as cut"]}, "method": {"name": "r²SCAN on a slab", "program": "dft", "known_error": "In our r²SCAN tests, work functions were 0.2 eV too low on average and up to 0.7 (37 faces of 16 crystals), and five elements' mean surface energies within 21% of measurement; compounds' are untested."}, "notes": ["The surface stress is rough: in our test on one face of a metal, it went from 0.8 to 1.9 N/m with the mesh and the thickness.", "The cut isn't flat, but goes round some atoms.", "The cut breaks 13.2 Ba–Al (3.58 to 4.10 Å), 11.2 Ba–In (3.56 to 3.92 Å), 7.1 Ba–Ba (4.05 Å) and 4.1 Al–Al (2.78 Å) bonds per nm², for the two new faces together.", "The slab's two sides differ, so its energy and stress are their means, and any pair of numbers is in the order of the terminations.", "The slab is bare and stoichiometric. A learned potential (PET-OMat) chose its cut and starting positions, from which r²SCAN relaxed it, with its middle held. A reconstruction may have been missed, and no other thickness was tried."], "caution": "Some of these results are doubtful; see the notes after them.", "structure": {"cell": {"a": 6.153, "c": 15.094}, "sites": [["Ba", "2a", 0, 0, 0], ["Ba", "4f", "1/3", "2/3", 0.1288], ["In", "4f", "1/3", "2/3", 0.6104], ["Al", "6h", 0.8495, 0.699, 0.25]], "relaxed_in": "r²SCAN", "starting_structure": "a guess, made by putting other elements into another crystal's structure, and relaxing or resizing it with learned potentials", "slab": {"atoms": 48, "thickness_A": 15.1, "surface_cell": {"a": 6.15, "b": 16.3, "gamma": 79.1}}}, "values": {"mean_surface_energy_J_per_m2": 0.68, "work_function_eV": [2.51, 2.1], "mean_tensile_surface_stress_averaged_over_directions_N_per_m": 0.5, "outer_atoms_move_out_from_slab_middle_A": [{"Ba": 0.02}, {"Ba": 0.01}]}, "ground_state": {"method": "r²SCAN", "program": "dft", "energy_above_hull_meV_per_atom": 5, "magnetic_order": "none"}, "notes_on_the_results": {"notes": ["Another cut of this face gives 0.62 J/m², as the mean of its two sides.", "Another cut of this face, which the learned potential puts about as low or lower, wasn't calculated to the end or failed a check."]}, "run_times": {"this_property": ["The learned potential PET-OMat, first guess at the structure, which DFT may not use (16 atoms): 9 s on 4 vCPUs (Intel Xeon).", "The learned potential PET-OMat, screening and relaxations of candidate slabs, 3 runs (at most 112 atoms): from 67 s (1 face) to 4.9 min (14 faces) on 16 vCPUs (Intel Xeon), summing to 7.9 min.", "r²SCAN relaxation in a fixed cell, 6 runs (cell with vacuum): from 39 s (32 atoms, 18 k-points, 7 steps) to 4.8 min (96 atoms, 9 k-points, 7 steps) on 16 vCPUs, summing to 16 min.", "r²SCAN single point, 10 runs: from 26 s (32 atoms, 270 k-points) to 5.5 min (96 atoms, 20 k-points, cell with vacuum) on 16 vCPUs, summing to 15 min.", "Together these used 10 vCPU-hours.", "These runs were for 6 cuts of its faces together."]}}